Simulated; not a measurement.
{"formula": "ZrSiO4", "space_group": "I4_1/amd", "property": "a dopant's or impurity's charge states, levels and formation energy", "of": {"defect": "Er on Si's site"}, "series": ["Guests on Si's site in ZrSiO4 (I4_1/amd)", "Er on Si's site in different crystals"], "results": {"r²SCAN": {"method": {"name": "r²SCAN supercell at one k-point, searched from several starting structures in PBEsol, with more supplied afterwards, corrected for its size, and set against HSE06's band edges, with the energies of the states that are stable or nearly so from a larger supercell of 252 atoms, with the 4f electrons of Er held in the core, as many as Er³⁺ has", "program": "VASP 6.6.1 for the supercells and the alignment of the band edges, and our DFT code for the host's permittivities, gap in HSE06 and competing phases, with our own scripts for the search, the relaxations and the size correction", "known_error": "As it's run here, 23 levels of single acceptors were 0.20 eV from measured ones on average, or 48% of their mean depth, and mostly too deep. It gave no value for 1 more, which may be the harder ones. The tests of the method as it's run here weren't blind: the calculation, and our rules for which values count, were refined after results on those cases had been seen, though nothing was fitted to them. With earlier builds and no larger supercell, a blind test missed our pass mark on 15 acceptors, whose depths were 0.20 eV from measured ones on average (75% of the mean depth), and mostly too large. Any level at which the 4f shell of Er gains or loses an electron is missing, and so is any charge that needs one. Localised holes have come out as much as 0.8 eV too deep, which for Zn in Ga₂O₃ was 108% of the measured depth. Formation energies were checked only for 8 interstitial 3d metals in Si, and were 0.43 eV (16%) from measured ones on average, and mostly too low.", "formation_energies": "They are VASP's, all raised by 0.41 eV, which is our DFT code's difference from it on single points at a charge of −1, each with its own elements. That is because VASP's PAW files here are lighter. The codes' difference can change with the guest's valence and bonds, so at another charge most of that shift may not apply."}, "values": {"host_band_gap_in_HSE06_eV": 6.45, "stable_charges": null, "transition_levels": [{"charges": "+3/+2", "above_valence_band_eV": 0.68, "below_conduction_band_eV": 5.77}, {"charges": "+2/+1", "above_valence_band_eV": null, "below_conduction_band_eV": null}, {"charges": "+1/0", "above_valence_band_eV": null, "below_conduction_band_eV": null}, {"charges": "0/-1", "rests_on": "the carrier's orbital in the distorted cell without it, which avoids self-interaction", "above_valence_band_eV": 1.9, "below_conduction_band_eV": 4.54, "kind": "hole localised at the defect"}], "formation_energy_with_fermi_level_at_valence_band_top_eV": {"+3": 2.09, "+2": 2.77, "+1": null, "0": 5.37, "-1": 7.27}, "formation_energy_with_fermi_level_in_mid_gap_eV": 4.05, "growth_for_these_energies": {"favours_the_defect": "most", "chemical_potentials_from_elements_at_0_K_eV": {"Er": -8.2, "Si": -7.11}, "in_equilibrium_with": ["O₂ gas at 1000 K and 1 bar", "solid Er₂SiO₅ from the Materials Project", "solid ZrO₂ from the Materials Project"]}, "unpaired_electrons_outside_4f_shells": {"+3": 2, "+2": 1, "+1": 0, "0": 1, "-1": 0}, "capture_of_a_carrier": {"charge_before": 0, "captures": "electron", "zero_phonon_line_eV": 4.54, "mean_phonon_energy_meV": 81, "huang_rhys_factor": null, "classical_barrier_to_nonradiative_capture_eV": 1.54, "emission_peak_if_radiative_eV": 3.04, "emission_width_at_300_K_eV": 0.86}}, "bader_charges": {"method": "Bader's partition of r²SCAN's density in our DFT code, on VASP's structures and spins, in units of e. They are usually much smaller than formal charges.", "by_the_cell's_charge": {"+3": {"guest": 2.1, "atom_that_it_replaces": 3.32, "nearest_neighbours": [{"element": "O", "count": 5, "mean_charge": -1.42, "in_the_perfect_crystal": -1.52}]}, "+2": {"guest": 2.13, "atom_that_it_replaces": 3.32, "nearest_neighbours": [{"element": "O", "count": 6, "mean_charge": -1.24, "in_the_perfect_crystal": -1.52}]}, "−1": {"guest": 2.12, "atom_that_it_replaces": 3.32, "nearest_neighbours": [{"element": "O", "count": 4, "mean_charge": -1.29, "in_the_perfect_crystal": -1.52}]}}}, "second_code": {"method": "Our DFT code repeated the stable states in r²SCAN as single points on VASP's structures and spins, with its own PAW files and its own energies of the elements. It then searched each for a lower electronic state, with the spin free and the atoms held. The structures, the band edges, any change in a larger supercell and any hydrogen-like estimate are taken from the first calculation, so those aren't checked. For a localised carrier only the closed shell at its structure was repeated, since its energy is taken from that.", "levels_above_valence_band": {"(+3/+2)": {"VASP_eV": 0.68, "dft_eV": 0.77}, "(0/−1)": {"VASP_eV": 1.9, "dft_eV": 1.91, "difference_as_percent_of_the_gap": 0.0}}, "formation_energy_from_the_elements_in_mid_gap": {"VASP_eV": 2.54, "dft_eV": 2.95, "difference_as_percent": 16.3}, "search_by_charge": {"+3": "It found no state more than 0.05 eV lower.", "+2": "It found no state more than 0.05 eV lower.", "−1": "It found no state more than 0.05 eV lower."}}}, "HSE06": {"method": {"name": "HSE06 supercell at one k-point, with the atoms relaxed from where r²SCAN left them after a search in PBEsol, and from the structures that were supplied afterwards, and corrected for its size, with r²SCAN's changes of energy in a larger supercell of 252 atoms, with the 4f electrons of Er held in the core, as many as Er³⁺ has", "program": "Our DFT code, after the semilocal runs in VASP 6.6.1, with our own scripts for the search, the relaxations and the size correction", "known_error": "As it's run here, 22 levels of single acceptors were 0.12 eV from measured ones on average, or 29% of their mean depth. It gave no value for 2 more, which may be the harder ones. The tests of the method as it's run here weren't blind: the calculation, and our rules for which values count, were refined after results on those cases had been seen, though nothing was fitted to them. Any level at which the 4f shell of Er gains or loses an electron is missing, and so is any charge that needs one. It usually binds a localised hole less deeply than the study in r²SCAN does."}, "values": {"host_band_gap_eV": 6.46, "stable_charges": null, "transition_levels": [{"charges": "+3/+2", "above_valence_band_eV": 0.7, "below_conduction_band_eV": 5.76}, {"charges": "+2/-1", "above_valence_band_eV": null, "below_conduction_band_eV": null}]}}, "DD-RSH-CAM": {"method": {"name": "DD-RSH-CAM supercell at one k-point, with the atoms relaxed from where r²SCAN left them after a search in PBEsol, and from the structures that were supplied afterwards, and corrected for its size, with r²SCAN's changes of energy in a larger supercell of 252 atoms, with the 4f electrons of Er held in the core, as many as Er³⁺ has", "program": "Our DFT code, after the semilocal runs in VASP 6.6.1, with our own scripts for the search, the relaxations and the size correction", "known_error": "As it's run here, 20 levels of single acceptors were 0.53 eV from measured ones on average, or 122% of their mean depth, and mostly too deep. We count that as a miss. It gave no value for 4 more, which may be the harder ones. The tests of the method as it's run here weren't blind: the calculation, and our rules for which values count, were refined after results on those cases had been seen, though nothing was fitted to them. Any level at which the 4f shell of Er gains or loses an electron is missing, and so is any charge that needs one. Localised holes have come out over 1 eV too deep, which for Li in MgO is over 150% of the measured depth."}, "values": {"host_band_gap_eV": 8.0, "stable_charges": null, "transition_levels": [{"charges": "+3/+2", "above_valence_band_eV": 1.78, "below_conduction_band_eV": 6.22}, {"charges": "+2/-1", "above_valence_band_eV": null, "below_conduction_band_eV": null}]}}}, "formation_energy_from_the_elements_in_mid_gap": {"about": "The guest comes from its element at 0 K, and any atom that it replaces returns to its own, so no compound limits their chemical potentials. The Fermi level is in the middle of HSE06's gap, and each method has its own lowest charge there. The elements have r²SCAN's structures and magnetic orders in each method, but for weak moments and moves worth under 0.05 eV, and any change that r²SCAN found in a larger supercell is added in each. Unless it's noted otherwise, the r²SCAN and rev-vdW-DF2 values are VASP's, shifted by our DFT code's difference from it on single points in r²SCAN. The HSE06 value comes from the same code and supercells as its levels, with no dispersion forces. The rev-vdW-DF2 value comes from single points in VASP on r²SCAN's structures and spins, at each charge within 0.5 eV of the lowest in r²SCAN. HSE06's and rev-vdW-DF2's formation energies haven't been checked against measurements. The shift of VASP's values is 0.41 eV upwards. The 4f electrons of Er are held in the core, in the metal too, which may move all these values alike by some tenths of an eV.", "r²SCAN": {"program": "VASP, shifted towards our DFT code", "charge": -1, "energy_eV": 2.95}, "HSE06": {"program": "our DFT code", "charge": -1, "energy_eV": 2.89, "by_charge_with_fermi_level_at_valence_band_top_eV": {"−1": 6.12}}, "rev-vdW-DF2": {"program": "VASP, shifted towards our DFT code", "charge": -1, "energy_eV": 2.94}, "agreement": {"on_the_sign": "they agree", "spread_eV": 0.06, "spread_as_percent_of_the_mean_size": 2}}, "explaining_quantities": {"about": "These are for the first supercell, and the charges that came out stable, except those whose energy is only an estimate. Each functional relaxes from the last one's structure, and stops once it's predicted to gain under 8 meV more (16 in r²SCAN, after its first step), so distances may be a few hundredths of an Å off its own minimum, or still the last one's. One k-point can split bonds that should be equal, by as much as 6% for a soft centre in a narrow gap, and so a splitting of that size doesn't show a real distortion. A guest's move off its site may be false too. Orbitals are Kohn–Sham ones at the supercell's one k-point, which misses the band edges, and count from that functional's own valence-band top with no correction for the cell's charge, so they aren't transition levels. The nearest atoms needn't all be bonded.", "host_band_edges_on_r²SCAN's_structure_with_the_mean_potentials_aligned": {"r²SCAN": {"valence_band_top_eV": 0.0, "conduction_band_bottom_eV": 5.23}, "HSE06": {"valence_band_top_eV": -0.82, "conduction_band_bottom_eV": 5.63}}, "host_static_permittivity_in_r²SCAN_principal_values": [11.9, 12.6, 12.6], "r²SCAN": {"moments_and_shares": "within VASP's atomic spheres", "nearest_atoms_of_the_replaced_atom_Å": {"O": [1.62, 1.62, 1.62, 1.62]}, "by_charge": {"+3": {"is_settled": false, "nearest_atoms_Å": {"O": [2.02, 2.02, 2.2, 2.2, 2.41]}, "guest_off_its_site_Å": 1.61, "largest_move_of_a_host_atom_Å": 1.01, "the_cell's_moment_μB": 2, "moment_on_the_guest_μB": -0.01, "highest_filled_orbital": {"eV": 0.01, "percent_on_the_guest": 8}, "lowest_empty_orbital": {"eV": 0.65, "percent_on_the_guest": 1}}, "+2": {"is_settled": false, "nearest_atoms_Å": {"O": [2.02, 2.04, 2.26, 2.26, 2.37, 2.37]}, "guest_off_its_site_Å": 1.39, "largest_move_of_a_host_atom_Å": 1.18, "the_cell's_moment_μB": 1, "moment_on_the_guest_μB": -0.01, "highest_filled_orbital": {"eV": 0.39, "percent_on_the_guest": 5}, "lowest_empty_orbital": {"eV": 1.84, "percent_on_the_guest": 1}}, "0": {"is_settled": false, "nearest_atoms_Å": {"O": [2.0, 2.03, 2.08, 2.08]}, "guest_off_its_site_Å": 0.57, "largest_move_of_a_host_atom_Å": 0.83, "percent_of_the_trapped_carrier_on_the_guest": 13}, "-1": {"is_settled": false, "nearest_atoms_Å": {"O": [2.02, 2.02, 2.07, 2.1]}, "guest_off_its_site_Å": 0.59, "largest_move_of_a_host_atom_Å": 0.67, "the_cell's_moment_μB": 0, "highest_filled_orbital": {"eV": 0.54, "percent_on_the_guest": 19}, "lowest_empty_orbital": {"eV": 5.17, "percent_on_the_guest": 1}}}}, "HSE06": {"moments_and_shares": "Hirshfeld's and Voronoi's, in our DFT code", "nearest_atoms_of_the_replaced_atom_Å": {"O": [1.62, 1.62, 1.62, 1.62]}, "by_charge": {"+3": {"is_settled": false, "nearest_atoms_Å": {"O": [2.03, 2.03, 2.2, 2.2, 2.44]}, "guest_off_its_site_Å": 1.64, "largest_move_of_a_host_atom_Å": 1.0, "the_cell's_moment_μB": 2, "moment_on_the_guest_μB": 0.01, "highest_filled_orbital": {"eV": 0.03, "percent_on_the_guest": 1}, "lowest_empty_orbital": {"eV": 2.33, "percent_on_the_guest": 1}}, "+2": {"is_settled": false, "nearest_atoms_Å": {"O": [2.02, 2.04, 2.26, 2.27, 2.4, 2.4]}, "guest_off_its_site_Å": 1.39, "largest_move_of_a_host_atom_Å": 1.26, "the_cell's_moment_μB": 1, "moment_on_the_guest_μB": 0.01, "highest_filled_orbital": {"eV": 0.48, "percent_on_the_guest": 1}, "lowest_empty_orbital": {"eV": 3.61, "percent_on_the_guest": 1}}, "-1": {"is_settled": false, "nearest_atoms_Å": {"O": [1.99, 1.99, 2.0, 2.0]}, "guest_off_its_site_Å": 0.07, "largest_move_of_a_host_atom_Å": 0.44, "the_cell's_moment_μB": 0, "highest_filled_orbital": {"eV": 0.05, "percent_on_the_guest": 2}, "lowest_empty_orbital": {"eV": 6.5, "percent_on_the_guest": 0}}}}, "DD-RSH-CAM": {"moments_and_shares": "Hirshfeld's and Voronoi's, in our DFT code", "nearest_atoms_of_the_replaced_atom_Å": {"O": [1.62, 1.62, 1.62, 1.62]}, "by_charge": {"+3": {"is_settled": false, "nearest_atoms_Å": {"O": [2.04, 2.04, 2.2, 2.2, 2.45]}, "guest_off_its_site_Å": 1.64, "largest_move_of_a_host_atom_Å": 1.05, "the_cell's_moment_μB": 2, "moment_on_the_guest_μB": 0.01, "highest_filled_orbital": {"eV": 0.05, "percent_on_the_guest": 1}, "lowest_empty_orbital": {"eV": 4.43, "percent_on_the_guest": 1}}, "+2": {"is_settled": false, "nearest_atoms_Å": {"O": [2.03, 2.04, 2.26, 2.26, 2.39, 2.41]}, "guest_off_its_site_Å": 1.4, "largest_move_of_a_host_atom_Å": 1.33, "the_cell's_moment_μB": 1, "moment_on_the_guest_μB": 0.0, "highest_filled_orbital": {"eV": 0.47, "percent_on_the_guest": 1}, "lowest_empty_orbital": {"eV": 5.78, "percent_on_the_guest": 1}}, "-1": {"is_settled": false, "nearest_atoms_Å": {"O": [2.0, 2.0, 2.01, 2.01]}, "guest_off_its_site_Å": 0.01, "largest_move_of_a_host_atom_Å": 0.42, "the_cell's_moment_μB": 0, "highest_filled_orbital": {"eV": 0.03, "percent_on_the_guest": 0}, "lowest_empty_orbital": {"eV": 8.02, "percent_on_the_guest": 1}}}}}, "structure": {"host": {"relaxed_in": "r²SCAN", "relaxed_by": "our DFT code", "origin_choice": 2, "cell": {"a": 6.623, "c": 5.988}, "sites": [["Zr", "4a", 0, 0.75, 0.125], ["Si", "4b", 0, 0.25, 0.375], ["O", "16h", 0, 0.066, 0.1958]], "starting_structure": "a measured one from the Crystallography Open Database"}, "defect_in_r²SCAN": {"supercell_vectors_Å": [[6.623, -6.623, 5.988], [6.623, 6.623, 5.988], [-6.623, -6.623, 5.988]], "the_16_nearest_atoms_from_the_guest_by_charge_Å": {"+3, not settled": [["O", -1.55, 0.27, -1.26], ["O", 0.17, -1.39, 1.46], ["O", 0.02, 2.14, 0.48], ["O", 2.18, 0.08, -0.27], ["O", 0.71, -1.08, -2.04], ["O", -1.52, -2.23, -0.54], ["O", -2.14, -1.7, 0.38], ["O", -1.2, 0.83, 2.4], ["Si", 2.2, -1.18, -1.35], ["O", 0.89, 2.11, -1.8], ["Si", -1.23, 2.23, 1.56], ["O", 2.11, 0.96, 2.0], ["Zr", -1.3, 2.33, -1.57], ["Zr", 2.26, -1.22, 1.76], ["Zr", 2.24, 2.29, 0.1], ["O", 2.26, -2.37, -0.27]], "+2, not settled": [["O", 0.41, -1.29, 1.51], ["O", -1.46, 0.44, -1.35], ["O", 2.23, 0.22, -0.27], ["O", 0.16, 2.21, 0.45], ["O", 0.79, -0.99, -2.01], ["O", -1.65, -1.7, -0.12], ["O", -2.16, -1.19, 1.03], ["Si", 2.3, -1.03, -1.35], ["O", -1.02, 1.03, 2.47], ["Si", -1.07, 2.37, 1.55], ["O", 1.04, 2.3, -1.82], ["Zr", -1.14, 2.47, -1.58], ["Zr", 2.43, -1.06, 1.76], ["O", 2.31, 1.11, 2.01], ["Zr", -1.13, -0.76, -3.01], ["O", 2.43, -2.22, -0.29]], "0, not settled": [["O", -0.77, 1.17, -1.43], ["O", -0.51, -1.46, -1.31], ["O", 1.03, -0.35, 1.77], ["O", -1.68, -0.18, 1.21], ["O", 2.6, 0.97, -0.44], ["O", 0.66, 2.89, 0.37], ["O", 1.54, -0.17, -2.6], ["O", 2.73, -1.41, -0.46], ["Zr", -0.59, -0.19, -3.09], ["Zr", -0.63, -0.21, 3.09], ["Si", 2.77, -0.21, -1.56], ["O", -0.56, 1.89, 2.55], ["Zr", 3.03, -0.23, 1.43], ["Si", -0.56, 3.09, 1.45], ["O", 0.7, -3.4, 0.42], ["O", -0.61, -2.32, 2.59]], "-1, not settled": [["O", 0.98, -0.8, 1.57], ["O", -0.9, 1.06, -1.47], ["O", -0.45, -1.59, -1.24], ["O", -1.64, -0.32, 1.28], ["O", 2.6, 0.77, -0.32], ["O", 0.68, 2.69, 0.4], ["O", 1.58, -0.33, -2.49], ["Zr", -0.55, -0.35, -3.05], ["O", -0.43, 1.69, 2.59], ["Zr", -0.43, -0.44, 3.09], ["Si", 2.82, -0.4, -1.45], ["Si", -0.49, 2.91, 1.51], ["O", 2.85, -1.63, -0.41], ["Zr", 2.92, -0.42, 1.7], ["Zr", -0.52, 2.99, -1.61], ["O", -1.73, 2.97, 0.48]]}}}, "notes": {"on all the methods": ["Charges from +3 to −1 were calculated, in a supercell of 96 atoms whose images lie 11.1 Å apart. There, at one mean-value k-point, away from Γ, VASP relaxed 62 defect structures with PBEsol, and then, with r²SCAN, the best at each charge that the defect held. A relaxation stops, often at its first step in the second functional, once it is predicted to gain under 4 meV more in the first or 8 meV in the second (16 after its first step), and that gain is counted. One that runs out of steps may have up to 50 meV left. The size correction (after Kumagai and Oba) uses a static permittivity of 11.9 to 12.6 by axis. Of the structures in PBEsol, 32 began from random distortions, at charges of +3, +2, 0 and −1, and twelve of these came to no usable end. Where PBEsol left other forms near the best there, the lowest few were relaxed in r²SCAN too. Last, five in PBEsol began from the best structure of a nearby charge. That stage, with its finds carried to nearby charges, lowered the first supercell's own state by 0.46 eV at +1 and 0.08 eV at 0. Since the first supercell's size can decide between close structures, three more of them, at a charge of −1, were relaxed in r²SCAN in a larger one too. No clearly lower state came of that. After all that, one more structure was supplied, since other runs of ours suggested a lower state or a further stable charge. At +3 there was one that we had reached by relaxations, at this charge or others, from a structure that our searches by DFT had found for another guest in this crystal. That one was relaxed in r²SCAN in the first supercell and, if it was sound there, in the larger one, which decides. That lowered r²SCAN's own state by 0.28 eV at +3.", "At a charge of +1 at least one starting structure didn't settle, or moved atoms too far out for this cell, and is left out. The 4f electrons of Er are held in the core, so any band edge, level or trapping that they would bring is left out.", "Only the nearest neighbours are listed, so longer bonds may be left out.", "Every value leaves out spin–orbit coupling, which in r²SCAN hardly changes the host's gap.", "The host was relaxed with its symmetry kept. On a coarser k-mesh that both codes took, VASP's gap with the supercell's PAW files differs from our DFT code's in HSE06 by +0.007 eV (+0.1%), and in DD-RSH-CAM by +0.024 eV (+0.3%).", "DD-RSH-CAM's share of exact exchange comes from the electronic permittivity in r²SCAN, and wasn't made self-consistent. Fitted to the screening in the random-phase approximation on r²SCAN's bands, its inverse range is 1.47 Å⁻¹.", "The search can still miss a lower structure. In 91 settled defects of a random sample, twelve further random starting structures at each charge that they held lowered the least energy at some Fermi level by over 0.1 eV in 11, in r²SCAN's first supercell. The median of those falls was 0.4 eV (17% of the gap), and the largest 1.9 eV. Counting unstable charges too, 27 of 424 states fell by over 0.1 eV. This record's values include no such further random structures.", "At a charge of +1 and 0, the stage with random starts replaced the search's earlier state, for a gain of under 0.5 eV. That earlier state didn't go on to any larger supercell or hybrid, where it could be the lower. ", "To scale any error here, 0.1 eV is 1.6% of this crystal's gap in HSE06. The tests and other runs of ours that the methods' notes cite mostly used earlier builds of the programs."], "on r²SCAN": ["Aligned by the mean electrostatic potential, HSE06's valence-band top lies 0.82 eV below r²SCAN's, and its conduction-band bottom 0.40 eV above r²SCAN's, whose gap is 5.23 eV with the supercell's settings. Unless it is said below, a deep level stays put while those edges move, so its depth changes by that edge's shift.", "With r²SCAN, VASP also relaxed the states that are stable or nearly so in a larger supercell, of 252 atoms whose images lie 14.5 Å apart, and corrected them likewise. That changed their energies by −0.13 eV at +3, −0.12 eV at +2, +0.18 eV at +1, +0.05 eV at 0, +0.05 eV at 0 with the hole trapped and −0.02 eV at −1. The results include those changes, while the structures and the relaxation that follows a capture are the first cell's. Any other charge takes the change of the nearest one that was repeated without a trapped carrier. Counting from the valence-band top, the first cell alone gave (+3/+2) at 0.67 eV; (+2/0) unsettled at 1.22 eV; (0/−1) at 1.97 eV.", "The charges' crossing (+2/−1) lies 1.50 eV above the valence-band top. At the level (0/−1) the hole is localised on a pair of O that were 2.28 Å apart. Its energy is taken from the orbital that it empties, in the distorted cell with that orbital filled, since r²SCAN would spread it out, and moves with the valence-band top from r²SCAN to HSE06.", "At a charge of −1, it has 4 O at 2.02 to 2.10 Å, where Si had 4 O at 1.62 Å, and lies 0.6 Å off the site. At a charge of +2, with one unpaired electron and 87% of the atoms' spin on two O, it has 6 O at 2.02 to 2.37 Å, where Si had 4 O at 1.62 Å (of which 1 O is now 2.67 Å away), and lies 1.4 Å off the site, and one O atom has moved 1.2 Å off its site, and two O have formed a bond of 1.35 Å. At a charge of +3, with two unpaired electrons and 83% of the atoms' spin on two O, it has 5 O at 2.02 to 2.41 Å, where Si had 4 O at 1.62 Å (of which 2 O are now 2.76 Å away), and lies 1.6 Å off the site, and one O atom has moved 1.0 Å off its site, and two O have formed a bond of 1.24 Å. At a charge of 0 the defect has the localised hole. It is shared by two O, which close from 2.28 to 2.06 Å and hold 45% and 30% of its orbital.", "At a charge of +1 it or the atoms near it can rearrange, but the best such structure that was found misses being stable by 0.32 eV where it comes nearest: it has 4 O at 2.00 to 2.33 Å, where Si had 4 O at 1.62 Å, and lies 0.7 Å off the site, and one O atom has moved 1.2 Å away from the defect's site, and two O have formed a bond of 1.49 Å.", "At a charge of 0 the defect can capture an electron from the conduction-band bottom, which frees 4.54 eV. The atoms then move, by 4.9 amu^½ Å in mass-weighted distance, and give 1.50 eV to phonons, so the emission peaks at 3.04 eV. Of that relaxation, 0.34 eV is the correction for the cell's size, mostly for the ions' polarisation beyond it. The motion and its forces are only those within the cell. By the forces that set off that motion, the phonons' mean energy is 81 meV. That makes the band 0.82 eV wide at half its height in the cold, and 0.86 eV at 300 K. The two states' parabolas cross 1.5 eV up, which is the classical barrier to capture without light. Any error in HSE06's gap passes into these energies. Stiff modes rule the phonons' mean energy, and far softer ones the atoms' motion, so that Huang–Rhys factor can't be trusted. This isn't the light of a transition within Er's own d or f shells, which wasn't calculated. The electron is taken from its band's edge, though by this method it first traps itself in this crystal, by 0.57 eV, which would lower the zero-phonon line by as much. In our tests of an earlier version of this method in GaN, emission peaks were 0.15 to 0.9 eV too low, or 4 to 26% of its gap.", "The closed shell at a charge of +1 came out unstable beside a stable open one, from whose structure it may not have been started. So a lower form or spin of it may have been missed, and its energy and levels aren't settled. By this method a hole also traps itself in the perfect crystal, by 0.32 eV, so no more than the rest of its depth binds it to the defect.", "These numbers aren't settled, and are only for information. The charges that came out stable are +3, +2, 0 and −1. With the Fermi level at the valence-band top, the formation energy came out at 4.38 eV at a charge of +1. Counted from the valence-band top, the runs put the level (+2/0) at 1.30 eV.", "O₂ is taken as no richer than at 1000 K and 1 bar, and all else is at 0 K.", "The supercell's shape and volume were held, and the strain around this Er reaches its images, so the formation energies may be too high or too low.", "The level (+3/+2) lies inside r²SCAN's own valence band, and would leave the gap if it moved with that edge to HSE06's. HSE06 often makes so wide a gap too narrow, by a few tenths of an eV or, in the widest, by over 2 eV, so levels may lie further from one edge or both than is given, and one just inside the true gap may be missed. The edges' error also passes into the formation energies of charged states, and of those with a shallow or localised carrier.", "At a charge of +3 or +2, some of the holes are in a bond between the host's own O atoms. In r²SCAN the lowest such bond that we found in the perfect crystal, calculated likewise, has its own level (+2/0) 0.14 eV below the valence-band top.", "The chemical potentials rest on energies at 0 K in r²SCAN, by our DFT code, of the elements, the host and any competing phases, each relaxed within its symmetry and searched for lower magnetic states in small cells. Those phases were picked from lists of known and predicted crystals by earlier calculations and learned potentials' estimates, so one may have been missed. Unmeasured cells that seem to be only the host with a little of the guest weren't counted.", "In our DFT code's runs too the 4f electrons of Er were held in the core, which can put a potential that is counted from the metal some tenths of an eV off.", "Between the charges +3 and +2 this Er's Bader charge changes by only 0.03 e, so the carriers that make that difference probably lie mostly on the host's atoms.", "Between the charges +2 and −1 this Er's Bader charge changes by only 0.01 e, so the carriers that make that difference probably lie mostly on the host's atoms."], "on HSE06": ["Our DFT code then relaxed the perfect cell and seven of the defect's structures in HSE06, on the same lattice. The perfect cell's atoms moved by up to 0.01 Å, which gained 0.01 eV, and the defect's structures were given the same moves beforehand. The valence-band top and the gap of 6.46 eV are HSE06's by our DFT code for the crystal's own cell, whose atoms were relaxed likewise, but on a k-mesh and with its symmetry kept. That widened the gap by 0.01 eV.", "The study in r²SCAN has these doubts. The closed shell at a charge of +1 came out unstable beside a stable open one, from whose structure it may not have been started. So a lower form or spin of it may have been missed, and its energy and levels aren't settled. By this method a hole also traps itself in the perfect crystal, by 0.32 eV, so no more than the rest of its depth binds it to the defect. The hybrid started only from what was supplied, and from that study's structures, so a level beside a charge of +1 isn't settled here either.", "At each structure's end our DFT code searched for a lower electronic state, with the net spin free. The atoms were held in that search, so it can miss a state that is lower only once they have moved. For the states that count it found none more than 0.03 eV lower.", "Last, this hybrid relaxed the defect straight from each supplied structure. At +3 that gave the state that counts, whose gain on relaxing is from there.", "With r²SCAN, VASP also relaxed the states that are stable or nearly so in a larger supercell, of 252 atoms whose images lie 14.5 Å apart, and corrected them likewise. That changed their energies by −0.13 eV at +3, −0.12 eV at +2, +0.18 eV at +1, +0.05 eV at 0 and −0.02 eV at −1. HSE06 wasn't run in that cell, and its energies at those charges are given the same changes. Any other charge takes the change of the nearest one that was repeated without a trapped carrier. Where its own hole is spread and not trapped, that state takes the change of the one without it.", "As the Fermi level rises through the gap, the defect's charge seems to go from +3 to +2, then −1. (+3/+2) lies 0.70 eV above the valence-band top and 5.76 eV below the conduction-band bottom. (+2/−1) isn't settled, and came out 1.54 eV above the valence-band top and 4.92 eV below the conduction-band bottom. It takes more than one electron at once, but there the charge +1 lies 0.05 eV higher and 0 lies 0.08 eV higher, so near that a negative U isn't shown.", "Counting from the valence-band top, the study from r²SCAN's energies, in HSE06's gap of 6.45 eV on r²SCAN's structure, has (+3/+2) at 0.68 eV; (+2/0) unsettled at 1.30 eV; (0/−1) at 1.90 eV. That study's energy at a charge of 0 isn't plain r²SCAN's, whose self-interaction tends to spread a carrier. The trapped hole's energy is taken from its orbital, as calculated in the same structure without that carrier. Not all of that study's levels are settled.", "At a charge of −1, it has 4 O at 2.00 Å, where Si had 4 O at 1.62 Å. At a charge of +2, with one unpaired electron and 90% of the atoms' spin on two O, it has 6 O at 2.02 to 2.40 Å, where Si had 4 O at 1.62 Å (of which 1 O is now 2.67 Å away), and lies 1.4 Å off the site, and one O atom has moved 1.3 Å off its site, and two O have formed a bond of 1.30 Å. At a charge of +3, with two unpaired electrons and 90% of the atoms' spin on two O, it has 5 O at 2.03 to 2.44 Å, where Si had 4 O at 1.62 Å (of which 2 O are now 2.78 to 2.81 Å away), and lies 1.6 Å off the site, and one O atom has moved 1.0 Å off its site, and two O have formed a bond of 1.18 Å.", "At a charge of +1 it can rearrange, but the best such structure that was found misses being stable by 0.05 eV where it comes nearest: it has 4 O at 2.00 to 2.37 Å, where Si had 4 O at 1.62 Å, and lies 0.7 Å off the site, and one O atom has moved 1.3 Å away from the defect's site, and two O have formed a bond of 1.44 Å.", "The defect's own relaxation in HSE06 gained 0.16 eV at +3, 0.10 eV at +2, 0.06 eV at +1, 0.04 eV at 0 and 0.17 eV at −1. With self-interaction taken out, the study in r²SCAN traps a hole 1.90 eV from the valence-band top, at a charge of 0. Methods can differ by half an eV or more on such a carrier, even on one structure.", "The following capture's numbers are only for information, and aren't settled, since one of its two states isn't counted as stable. At a charge of 0 the defect can capture an electron from the conduction-band bottom, which frees 5.00 eV. Of that relaxation, 0.29 eV is the correction for the cell's size, mostly for the ions' polarisation beyond it. The motion and its forces are only those within the cell. By the forces that set off that motion, the phonons' mean energy is 82 meV, and so the Huang–Rhys factor is 21. That makes the band 0.89 eV wide at half its height in the cold, and 0.93 eV at 300 K. The two states' parabolas cross 1.5 eV up, which is the classical barrier to capture without light. Any error in HSE06's gap passes into these energies. This capture is at the level (0/−1), 1.46 eV above the valence-band top and 5.00 eV below the conduction-band bottom. That isn't among the levels above, since the state at a charge of 0 misses being stable by 0.08 eV where it comes nearest. In that state, with one unpaired electron and 85% of the atoms' spin on two O, it has 4 O at 2.00 to 2.10 Å, where Si had 4 O at 1.62 Å, and lies 0.6 Å off the site, and one O atom has moved 0.9 Å away from the defect's site.", "HSE06 often makes so wide a gap too narrow, by a few tenths of an eV or, in the widest, by over 2 eV, so levels may lie further from one edge or both than is given, and one just inside the true gap may be missed.", "The search can miss holes that are trapped on separate anions, and the hybrid was given a further start for them only where its notes say so, on one choice of atoms. So a state with several holes may lie lower than any here, by some tenths of an eV or more, which would move or add levels on the valence band's side.", "At a charge of +3 or +2, some of the holes are in a bond between the host's own O atoms. In HSE06 the lowest such bond that we found in the perfect crystal, calculated likewise, has its own level (+2/0) 0.01 eV below the valence-band top."], "on DD-RSH-CAM": ["Our DFT code then relaxed the perfect cell and seven of the defect's structures in DD-RSH-CAM, on the same lattice. The perfect cell's atoms moved by up to 0.01 Å, which gained 0.12 eV, and the defect's structures were given the same moves beforehand. The valence-band top and the gap of 8.00 eV are DD-RSH-CAM's by our DFT code for the crystal's own cell, whose atoms were relaxed likewise, but on a k-mesh and with its symmetry kept. That narrowed the gap by 0.01 eV. DD-RSH-CAM's share of exact exchange falls from 100% at short range to 26% at long range, which is the inverse of the crystal's electronic permittivity, and is half way between at 0.3 Å. Where a band edge is made of d levels whose shell isn't full, DD-RSH-CAM's gap can be far too wide: by 1 to 3 eV in the monoxides from MnO to NiO (Liu et al., 2020, J. Phys.: Condens. Matter 32, 015502). In our tests it is 0.7 eV too wide in TiO₂, whose shell is empty, and in LiCoO₂, whose cobalt has no moment, it is 6.5 eV where HSE06 gives 4.2.", "The study in r²SCAN has these doubts. The closed shell at a charge of +1 came out unstable beside a stable open one, from whose structure it may not have been started. So a lower form or spin of it may have been missed, and its energy and levels aren't settled. By this method a hole also traps itself in the perfect crystal, by 0.32 eV, so no more than the rest of its depth binds it to the defect. The hybrid started only from what was supplied, and from that study's structures, so a level beside a charge of +1 isn't settled here either.", "At each structure's end our DFT code searched for a lower electronic state, with the net spin free. The atoms were held in that search, so it can miss a state that is lower only once they have moved. For the states that count it found none more than 0.03 eV lower.", "Last, this hybrid relaxed the defect straight from each supplied structure. At +3 that gave the state that counts, whose gain on relaxing is from there.", "With r²SCAN, VASP also relaxed the states that are stable or nearly so in a larger supercell, of 252 atoms whose images lie 14.5 Å apart, and corrected them likewise. That changed their energies by −0.13 eV at +3, −0.12 eV at +2, +0.18 eV at +1, +0.05 eV at 0 and −0.02 eV at −1. DD-RSH-CAM wasn't run in that cell, and its energies at those charges are given the same changes. Any other charge takes the change of the nearest one that was repeated without a trapped carrier. Where its own hole is spread and not trapped, that state takes the change of the one without it.", "As the Fermi level rises through the gap, the defect's charge seems to go from +3 to +2, then −1. (+3/+2) lies 1.78 eV above the valence-band top and 6.22 eV below the conduction-band bottom. (+2/−1) isn't settled, and came out 2.50 eV above the valence-band top and 5.50 eV below the conduction-band bottom. It takes more than one electron at once, but there the charge +1 lies 0.08 eV higher and 0 lies 0.07 eV higher, so near that a negative U isn't shown.", "Counting from the valence-band top, the study from r²SCAN's energies, in HSE06's gap of 6.4 eV, has (+3/+2) at 0.68 eV; (+2/0) unsettled at 1.30 eV; (0/−1) at 1.90 eV. That puts (+3/+2) 5.77 eV and (0/−1) 4.54 eV below HSE06's conduction-band bottom. That study's energy at a charge of 0 isn't plain r²SCAN's, whose self-interaction tends to spread a carrier. The trapped hole's energy is taken from its orbital, as calculated in the same structure without that carrier. Not all of that study's levels are settled.", "At a charge of −1, it has 4 O at 2.01 Å, where Si had 4 O at 1.62 Å. At a charge of +2, with one unpaired electron and 94% of the atoms' spin on two O, it has 6 O at 2.03 to 2.41 Å, where Si had 4 O at 1.62 Å (of which 1 O is now 2.68 Å away), and lies 1.4 Å off the site, and one O atom has moved 1.3 Å off its site, and two O have formed a bond of 1.29 Å. At a charge of +3, with two unpaired electrons and 94% of the atoms' spin on two O, it has 5 O at 2.04 to 2.45 Å, where Si had 4 O at 1.62 Å (of which 2 O are now 2.78 Å away), and lies 1.6 Å off the site, and one O atom has moved 1.0 Å off its site, and two O have formed a bond of 1.17 Å.", "At a charge of +1 it can rearrange, but the best such structure that was found misses being stable by 0.08 eV where it comes nearest: it has 4 O at 2.01 to 2.40 Å, where Si had 4 O at 1.62 Å, and lies 0.6 Å off the site, and one O atom has moved 1.3 Å away from the defect's site, and two O have formed a bond of 1.42 Å.", "The defect's own relaxation in DD-RSH-CAM gained 0.33 eV at +3, 0.23 eV at +2, 0.16 eV at +1, 0.18 eV at 0 and 0.39 eV at −1. With self-interaction taken out, the study in r²SCAN traps a hole 1.90 eV from the valence-band top, at a charge of 0. Methods can differ by half an eV or more on such a carrier, even on one structure.", "The following capture's numbers are only for information, and aren't settled, since one of its two states isn't counted as stable. At a charge of 0 the defect can capture an electron from the conduction-band bottom, which frees 5.57 eV. The atoms then move, by 7.6 amu^½ Å in mass-weighted distance, and give 1.91 eV to phonons, so the emission peaks at 3.66 eV. Of that relaxation, 0.29 eV is the correction for the cell's size, mostly for the ions' polarisation beyond it. The motion and its forces are only those within the cell. By the forces that set off that motion, the phonons' mean energy is 83 meV, and so the Huang–Rhys factor is 23. That makes the band 0.94 eV wide at half its height in the cold, and 0.98 eV at 300 K. The two states' parabolas cross 1.8 eV up, which is the classical barrier to capture without light. Any error in DD-RSH-CAM's gap passes into these energies. This capture is at the level (0/−1), 2.43 eV above the valence-band top and 5.57 eV below the conduction-band bottom. That isn't among the levels above, since the state at a charge of 0 misses being stable by 0.07 eV where it comes nearest. In that state, with one unpaired electron and 87% of the atoms' spin on two O, it has 4 O at 2.02 to 2.12 Å, where Si had 4 O at 1.62 Å, and lies 0.5 Å off the site, and one O atom has moved 0.9 Å away from the defect's site.", "The search can miss holes that are trapped on separate anions, and the hybrid was given a further start for them only where its notes say so, on one choice of atoms. So a state with several holes may lie lower than any here, by some tenths of an eV or more, which would move or add levels on the valence band's side.", "At a charge of +3 or +2, some of the holes are in a bond between the host's own O atoms. In DD-RSH-CAM the lowest such bond that we found in the perfect crystal, calculated likewise, has its own level (+2/0) 1.01 eV above the valence-band top."]}, "run_times": ["HSE06 single point, with a search for lower states, in our DFT code, 2 runs (96 atoms): 385 to 520 s each on 8 vCPUs (AMD EPYC, Intel Xeon).", "HSE06 relaxation, with a search for lower states, in our DFT code, 7 runs (96 atoms): 219 to 2,202 s each on 8 vCPUs (AMD EPYC, Intel Xeon).", "HSE06 band edges of the host in our DFT code (12 atoms): 14 s on 16 vCPUs (AMD EPYC).", "HSE06 relaxation of the host's own cell in our DFT code (12 atoms): 37 s on 8 vCPUs (Intel Xeon).", "HSE06 band edges of the host in our DFT code (12 atoms): 145 s on 8 vCPUs (Intel Xeon).", "DD-RSH-CAM single point, with a search for lower states, in our DFT code, 2 runs (96 atoms): 488 to 680 s each on 8 vCPUs (AMD EPYC, Intel Xeon).", "DD-RSH-CAM relaxation, with a search for lower states, in our DFT code, 7 runs (96 atoms): 500 to 6,792 s each on 8 vCPUs (AMD EPYC, Intel Xeon).", "DD-RSH-CAM band edges of the host in our DFT code (12 atoms): 18 s on 16 vCPUs (AMD EPYC).", "DD-RSH-CAM relaxation of the host's own cell in our DFT code (12 atoms): 68 s on 8 vCPUs (AMD EPYC).", "DD-RSH-CAM band edges of the host in our DFT code (12 atoms): 216 s on 8 vCPUs (Intel Xeon).", "HSE06 relaxation, with a search for lower states, in our DFT code (96 atoms): 35 s on one H100.", "DD-RSH-CAM relaxation, with a search for lower states, in our DFT code (96 atoms): 68 s on one H100.", "HSE06 single point of a reference in our DFT code, 2 runs (2 atoms): 11 to 30 s each on 8 vCPUs (AMD EPYC).", "r²SCAN single point, with a search for lower states, in our DFT code, 5 runs (96 atoms): 43 to 292 s each on 8 vCPUs (AMD EPYC, AMD EPYC 9755, Intel Xeon).", "r²SCAN single point of a reference in our DFT code, 2 runs (2 atoms): 3 to 5 s each on 8 vCPUs (AMD EPYC)."]}